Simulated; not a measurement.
{"formula": "AsSe", "space_group": "P-3m1", "property": "dielectric response", "method": {"name": "r²SCAN perturbation theory for the field, and r²SCAN+rVV10 finite displacements for the vibrations, at 0 K", "program": "dft", "known_error": "In our tests against measurements, in r²SCAN, electronic permittivities were typically 5% off (81 crystals)."}, "notes": ["HSE06, or a U, can also open a gap in a crystal that is really a metal, and an insulator's response then doesn't apply to it."], "caution": "The crystal's structure or ground state is in some doubt; see the notes after the results.", "values": {"static_permittivity": null, "electronic_permittivity": null, "ionic_permittivity": null, "refractive_index": null, "principal_refractive_indices": null, "birefringence": null, "reflectance_below_the_gap": null, "electronic_polarisability_Å3_per_formula_unit": null, "static_permittivity_tensor": null, "electronic_permittivity_tensor": null, "born_charges_e": null, "infrared_active_frequencies_cm-1": null, "permittivity_that_each_adds": null, "other_optical_frequencies_cm-1": null, "highest_polar_longitudinal_frequency_cm-1": null}, "structure": {"cell": {"a": 3.76, "c": 22.544}, "sites": [["As", "2c", 0, 0, 0.1303], ["As", "2d", "1/3", "2/3", 0.2856], ["As", "2d", "1/3", "2/3", 0.529], ["Se", "2c", 0, 0, 0.3504], ["Se", "2d", "1/3", "2/3", 0.0658], ["Se", "2d", "1/3", "2/3", 0.7918]], "relaxed_in": "r²SCAN+rVV10", "starting_structure": "a guess, made by putting other elements into a known structure and scaling its cell"}, "ground_state": {"method": "r²SCAN+rVV10", "program": "dft", "energy_above_hull_meV_per_atom": 35, "magnetic_order": "none"}, "notes_on_the_results": {"notes": ["No permittivity is given. In r²SCAN+rVV10 the crystal has no gap, so it screens a steady field completely.", "The crystal has no gap in r²SCAN+rVV10, and a separate run found one of 0.06 eV in HSE06.", "The remaining notes are on the crystal's structure and ground state.", "Another structure of this formula, a measured one (COD 9013605) in space group P2_1/c, made of separate As₄Se₄ molecules, lies 30 meV per atom below the crystal.", "The ground state's bands, in r²SCAN+rVV10, touch or overlap only slightly, and that functional can close a real gap."]}}